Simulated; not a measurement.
{"formula": "Bi2SnS4", "space_group": "R-3m", "property": "effective masses", "method": {"name": "r²SCAN+rVV10 without spin–orbit coupling or phonons, as the bare bands' conductivity masses, averaged over each edge's carriers at 300 K", "program": "The DFT code and BoltzTraP2 26.3.1"}, "notes": ["A carrier's mass is the harmonic mean over directions.", "The distance to the next band is the least at one k-point, among the states within 0.1 eV of the edge.", "Spin–orbit coupling on its heavy atoms can change the masses markedly.", "Coordinates of k are in the reciprocal axes of the conventional cell.", "The remaining notes are on the crystal's structure and ground state.", "The ground state's two gaps alone don't show whether spin–orbit coupling has inverted the bands.", "Without spin–orbit coupling, the gap in r²SCAN+rVV10 of a compound of Pb, Bi or Po can be far wider than the real one, as it is in PbTe and Bi₂Te₃.", "With spin–orbit coupling a gap in r²SCAN+rVV10 is usually too narrow, unless the bands are inverted, so it needn't be nearer the real one than the gap without."], "caution": "Some of these results are doubtful; see the notes after them.", "structure": {"cell": {"a": 4.036, "c": 38.141}, "sites": [["Bi", "6c", 0, 0, 0.4269], ["Sn", "3a", 0, 0, 0], ["S", "6c", 0, 0, 0.1305], ["S", "6c", 0, 0, 0.2891]], "relaxed_in": "r²SCAN+rVV10", "starting_structure": "a calculated one, made by putting other elements into a structure from the Materials Project or the Crystallography Open Database and relaxing it with the learned potential PET-OMat"}, "values": {"electron_mass_mₑ": 0.27, "electron_masses_by_direction_mₑ": {"in the ab plane": 0.18, "along c": 22}, "electron_density_of_states_mass_mₑ": 0.54, "effective_density_of_conduction_states_at_300_K_per_cm3": 1e+19, "conduction_bottom_at": "zone-boundary point k = (0, 0, 1.5)", "distance_to_the_next_conduction_band_eV": 0.92, "hole_mass_mₑ": 0.56, "hole_masses_by_direction_mₑ": {"in the ab plane": 0.71, "along c": 0.4}, "hole_density_of_states_mass_mₑ": 1.9, "effective_density_of_valence_states_at_300_K_per_cm3": 6.5e+19, "valence_top_at": "near k = (0, 0.35, 1.34)", "distance_to_the_next_valence_band_eV": 1.0}, "ground_state": {"method": "r²SCAN+rVV10", "program": "dft", "energy_above_hull_meV_per_atom": 48, "magnetic_order": "none"}, "notes_on_the_results": {"notes": ["Spin–orbit coupling may invert these bands, which would make these masses false.", "The remaining notes are on the crystal's structure and ground state.", "Another structure of this formula, one built by analogy with a form of PbBi₂S₄, in space group Pnma, lies 27 meV per atom below the crystal."], "on_the_method": {"known_error": "Spin–orbit coupling takes much of this crystal's gap, so these masses can be far off, which our tests don't cover."}}, "run_times": {"this_property": ["r²SCAN+rVV10 single point with band energies, 2 runs (7 atoms, 128 k-points): 6 s (bands at 1 k-point) and 8 s (bands at 48 k-points) on 4 vCPUs (AMD EPYC).", "r²SCAN+rVV10 single point with band energies, 5 runs (7 atoms, 128 k-points): from 5 s (bands at 117 k-points) to 8 s (bands at 320 k-points) on 16 vCPUs (AMD EPYC), summing to 34 s.", "BoltzTraP2, band interpolation and Boltzmann transport (7 atoms, 3 bands, 657 irreducible k-points): 31 s on 4 vCPUs (AMD EPYC).", "Together these used 12 vCPU-minutes."]}}